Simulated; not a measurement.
{"formula": "Sr6PN2I3", "space_group": "C2/m", "property": "relaxed structure and formation energy", "method": {"name": "r²SCAN+rVV10", "program": "dft"}, "notes": ["A learned potential took the relaxation's first steps, and DFT finished it. No distortion of lower symmetry was looked for, except any that an order of spins or orbitals brings, so the crystal may be unstable against one.", "The values with spin–orbit coupling rest on a further run, with no atom moved. All the others leave it out.", "The hull is built from a list of measured and predicted phases of these elements, in the same method. Most of those were relaxed by a learned potential and then loosely by DFT, which in a few left the potential's cell as it was.", "A label such as Sr1 counts that element's sites, in the structure's order.", "Our list of phases has no other structure of this formula, so none was compared.", "The gap in r²SCAN+rVV10 is typically 20 to 30% too narrow, by our tests."], "structure": {"cell": {"a": 7.193, "b": 12.456, "c": 8.121, "beta": 107.21}, "sites": [["Sr", "4i", 0.3048, 0, 0.8237], ["Sr", "8j", 0.2412, 0.1821, 0.178], ["P", "2a", 0, 0, 0], ["N", "4g", 0, 0.3332, 0], ["I", "2d", 0, 0.5, 0.5], ["I", "4h", 0, 0.1613, 0.5]], "relaxed_in": "r²SCAN+rVV10", "before_relaxation": {"source": "a calculated one from the Alexandria database", "space_group": "C2/m", "cell": {"a": 7.253, "b": 12.557, "c": 8.253, "beta": 107.07}, "sites": [["Sr", "4i", 0.3044, 0, 0.8246], ["Sr", "8j", 0.2405, 0.1817, 0.1768], ["P", "2a", 0, 0, 0], ["N", "4g", 0, 0.3332, 0], ["I", "2d", 0, 0.5, 0.5], ["I", "4h", 0, 0.1621, 0.5]]}}, "values": {"formation_energy_eV_per_atom": -1.439, "energy_above_hull_meV_per_atom": 22, "cohesive_energy_eV_per_atom": 3.87, "band_gap_eV": 2.08, "gap_is_direct": true, "least_direct_gap_eV": 2.08, "density_g_per_cm3": 4.61, "volume_Å3_per_atom": 28.96, "magnetic_order": "none", "formation_energy_with_spin_orbit_eV_per_atom": -1.432, "band_gap_with_spin_orbit_eV": 2.08, "least_direct_gap_with_spin_orbit_eV": 2.08, "dimensions_of_bonding": 3, "is_polar": false, "nearest_neighbours_Å": {"Sr–N": 2.67, "Sr–P": 2.95, "Sr–I": 3.33}, "neighbours": {"Sr1": "2 N at 2.67 Å (102° apart), 1 P at 2.95 Å, 3 I (1 at 3.33 and 2 at 3.51 Å) and 1 Sr at 3.37 Å [SrN₂PI₃ octahedron, angles 70 to 102°]", "Sr2": "2 N at 2.68 Å (102° apart), 1 P at 2.96 Å, 3 I (1 at 3.35, 1 at 3.54 and 1 at 3.55 Å) and 1 Sr at 3.38 Å [SrN₂PI₃ octahedron, angles 71 to 102°]", "P": "6 Sr (2 at 2.95 and 4 at 2.96 Å)", "N": "6 Sr (2 at 2.67 and 4 at 2.68 Å)", "I1": "6 Sr (2 at 3.33 and 4 at 3.54 Å)", "I2": "6 Sr (2 at 3.35, 2 at 3.51 and 2 at 3.55 Å)"}, "lowest_mixture_of_other_formulas": [{"formula": "Sr2NI", "space_group": "R-3m", "share_of_atoms": 0.667, "formation_energy_eV_per_atom": -1.35, "structure_is_from": "the Materials Project"}, {"formula": "Sr2PI", "space_group": "R-3m", "share_of_atoms": 0.333, "formation_energy_eV_per_atom": -1.682, "structure_is_by_analogy": true}], "energy_above_that_mixture_meV_per_atom": 22}, "notes_on_the_results": {"notes": ["Through its 1 P, 2 N and 3 I, each Sr shares edges with 12 Sr, and corners with 6 Sr (Sr–N/P/I–Sr 172 to 180°).", "The formation energy is relative to fcc Sr (ferromagnetic in r²SCAN+rVV10, unlike the real metal; the moments lower that metal by about 8 meV per Sr atom), black P (measured enthalpies usually start from red P or else from white P, which lies higher), N₂ molecules and solid I₂.", "No moments survive from a start with parallel spins.", "The band gap is direct, at the zone-boundary point k = (0, 1, 0). The conduction bands are as low at the zone-boundary point k = (0.5, 0.5, −0.5), to within 0.01 eV. Here k is in the reciprocal axes of the conventional cell."], "on_the_method": {"known_error": "On compounds with a large volume per atom in our tests, it missed measured formation enthalpies by 0.06 eV per atom and volumes by 1.7% on average. Its competing phases and elements may have used any of our builds. Put on one zero, their energies agreed within 0.13 meV per atom in nine of ten, but about one magnetic run in fifty ended in another state."}}, "run_times": {"relaxation_and_ground_state": ["r²SCAN+rVV10 single point, 2 runs (12 atoms): 10 s (3×3×3 k-mesh) and 19 s (24 k-points, spin-polarised) on 4 vCPUs (Intel Xeon).", "r²SCAN+rVV10 single point (12 atoms, 108 k-points): 14 s on 16 vCPUs (Intel Xeon).", "r²SCAN+rVV10 relaxation (12 atoms, 24 k-points, 5 steps): 7 s on 16 vCPUs (Intel Xeon).", "r²SCAN+rVV10 single point with band energies, 2 runs (12 atoms, 24 k-points): 10 s (bands at 78 k-points) and 14 s (bands at 39 k-points) on 16 vCPUs (Intel Xeon).", "r²SCAN+rVV10+SOC single point with band energies (12 atoms, 3×3×3 k-mesh, bands at 10 k-points): 11 s on 16 vCPUs (Intel Xeon).", "Together these used 17 vCPU-minutes."]}}